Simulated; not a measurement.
{"formula": "Mo5CrSi2", "space_group": "P-4m2", "property": "orbital make-up of the electronic states", "method": {"name": "r²SCAN, with Löwdin's projections of the states", "program": "our DFT code", "known_error": "In our tests on 61 crystals, our DFT code and VASP agreed within 0.05 eV on a centre and 1 point on a share nine times in ten, but another choice of orbitals often changes a share by 10 to 60% of itself, and typically moves a centre by 0.1 eV, or by 0.3 for an early metal's d and 0.7 for a metal's p."}, "notes": ["Our DFT code projects the states on free atoms' orbitals, made orthogonal by Löwdin's method, and our own script averages over energy, so counts and shares are approximate.", "A shell's centre is the mean energy of the middle 80% of its filled states, over all its element's atoms, and its marks are the means around their 10% and 90% points. Its count includes its share of the bonds, so a formally empty shell has one too.", "Energies are from the Fermi level, and states are counted down to −17 eV. A shell may have gaps between its marks, so its centre is a mean and needn't be a level. Weight in a distant band can pull a mark far out, and the centre too.", "Densities of states are of both spins, and are converged to about 5%, except beside narrow peaks and in dips. Those at the Fermi level are averaged over about 0.1 eV, so beside a steep edge they take in its tail.", "The rest of the states lies in shells that aren't named, such as most elements' outer s, or in no orbital, as between the atoms. Most metals' empty p shells aren't projected on, so their neighbours' counts and shares take in part of that weight.", "The remaining notes are on the crystal's structure and ground state.", "r²SCAN puts the magnetic metals Cr, Fe and Co too low in energy beside many of their compounds, so one that has been made can seem unstable, most of all where that element is among its competing phases.", "r²SCAN can give a metal moments that are too large, or that the real one lacks, and can choose the wrong order."], "structure": {"cell": {"a": 4.866, "c": 4.782}, "sites": [["Mo", "1a", 0, 0, 0], ["Mo", "4k", 0.2485, 0.5, 0.2494], ["Cr", "1d", 0, 0, 0.5], ["Si", "2g", 0, 0.5, 0.7435]], "relaxed_in": "r²SCAN", "starting_structure": "a calculated one from the Open Quantum Materials Database"}, "values": {"filled_shells": {"Mo 4d": {"electrons_per_atom": 5.3, "centre_eV": -3.14, "lower_mark_eV": -5.7, "upper_mark_eV": -1.0}, "Cr 3d": {"electrons_per_atom": 5.2, "centre_eV": -2.34, "lower_mark_eV": -4.6, "upper_mark_eV": -0.6}, "Si 3p": {"electrons_per_atom": 2.8, "centre_eV": -4.4, "lower_mark_eV": -6.1, "upper_mark_eV": -1.7}}, "states_at_the_fermi_level_per_eV_per_atom": 0.48, "mean_states_per_eV_per_atom_in_ranges_from_the_fermi_level": {"−1.5 to 0 eV": 0.54, "−0.3 to 0 eV": 0.48, "0 to 0.3 eV": 0.5, "0 to 1.5 eV": 0.75}, "shares_at_the_fermi_level_percent": {"Mo 4d": 65, "Cr 3d": 22, "Si 3p": 6, "the rest": 7}, "states_at_the_fermi_level_per_eV_per_atom_of_its_element": {"Mo 4d": 0.5, "Cr 3d": 0.84, "Si 3p": 0.12}}, "ground_state": {"method": "r²SCAN", "program": "our DFT code", "energy_above_hull_meV_per_atom": 41, "magnetic_order": "ferromagnetic"}, "notes_on_the_results": {"notes": ["Within 1.5 eV of the Fermi level the density of states, per eV and atom and averaged over about 0.1 eV, is highest (1.45) at the lower end of that range. Within 1.5 eV of the Fermi level it is lowest (0.39) at −0.80 eV."]}, "run_times": {"this_property": ["Our DFT code, r²SCAN single point with density of states (8 atoms, 392 k-points, 14×14×14 k-mesh for the density of states, spin-polarised): 59 s on 16 vCPUs (AMD EPYC)."]}}